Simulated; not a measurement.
{"formula": "HfNbSnB", "space_group": "P-3m1", "property": "Mössbauer parameters", "of": {"nucleus": "119Sn"}, "method": {"name": "r²SCAN", "program": "dft", "known_error": "In our tests its isomer shifts missed 27 measured ones by 0.12 mm/s on average, and its splittings were typically a quarter off, and too large for tin(II)."}, "notes": ["The parameters are for atoms at rest. Velocities are for the γ ray of 23.87 keV. The splitting has the sign of eQVzz, for the excited level's tabulated quadrupole moment Q of −132 mb (Stone, IAEA, INDC(NDS)-0833, 2021).", "The isomer shift is against CaSnO₃ or SnO₂, from the density at the nucleus by a straight line that is fitted to the measured shifts of 27 sites. How well it ranks similar crystals hasn't been tested.", "Spin–orbit coupling is left out, which can move the gradients at and beside Hf and Sn. In our tests it moved some heavy elements' by next to nothing, and Bi's in Bi₂Se₃ by over half.", "The remaining notes are on the crystal's structure and ground state.", "r²SCAN puts grey tin, the reference for Sn, about 0.1 eV per atom too far below white tin, the metal (against the real difference in Mehl et al., arXiv:2010.07168). So a metal's formation energy can be about 0.1 eV too high for each Sn atom, as our fit to measured intermetallics also finds, with a wide scatter. That changes its energy above the hull only where elemental Sn is a competing phase."], "values": {"sites": {"Sn": {"isomer_shift_mm_per_s": 2.03, "quadrupole_splitting_mm_per_s": 2.5, "Vzz_1e21_V_per_m2": -30.1, "asymmetry": 0, "Vzz_axis": "along c"}}}, "structure": {"cell": {"a": 3.361, "c": 14.295}, "sites": [["Hf", "2d", "1/3", "2/3", 0.089], ["Nb", "2d", "1/3", "2/3", 0.4163], ["Sn", "2d", "1/3", "2/3", 0.7428], ["B", "1a", 0, 0, 0], ["B", "1b", 0, 0, 0.5]], "relaxed_in": "r²SCAN", "starting_structure": "a calculated one from the Open Quantum Materials Database"}, "ground_state": {"method": "r²SCAN", "program": "dft", "energy_above_hull_meV_per_atom": 79, "magnetic_order": "none"}, "notes_on_the_results": {"notes": ["By Löwdin's projections, Sn's valence shell holds 1.40 s and 2.77 p electrons, of which the p orbital along the axis of Vzz holds 1.16 electrons, and the two across it 0.80 each on average. These counts move charge from anions to cations, so they compare only between sites with like neighbours, and to about 0.03 electron. In our tests such counts followed large changes of a gradient, but not always those of about 10%. In a few test crystals an s electron was worth about +3.6 mm/s of shift, and a p electron −0.4."]}, "run_times": {"this_property": ["r²SCAN single point with electric field gradients, 2 runs (8 atoms): 13 s (1,805 k-points) and 17 s (3,042 k-points) on 16 vCPUs (AMD EPYC).", "r²SCAN single point (8 atoms, 900 k-points): 22 s on 4 vCPUs (AMD EPYC).", "Together these used 9.5 vCPU-minutes."]}}